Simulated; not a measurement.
{"formula": "LiGaBr3", "space_group": "P2_1/m", "property": "effective masses", "method": {"name": "r²SCAN+rVV10 without spin–orbit coupling or phonons, as the bare bands' conductivity masses, averaged over each edge's carriers at 300 K", "program": "The DFT code and BoltzTraP2 26.3.1", "known_error": "We have no test on bands as narrow as its holes', whose masses depend strongly on the functional, and whose real carriers often hop as small polarons, while in our tests the electrons' masses of 12 semiconductors were 8% off HSE06's."}, "notes": ["A carrier's mass is the harmonic mean over directions.", "The distance to the next band is the least at one k-point, among the states within 0.1 eV of the edge.", "Coordinates of k are in the reciprocal axes of the conventional cell.", "The remaining notes are on the crystal's structure and ground state.", "The gap of a halide in r²SCAN+rVV10 is typically 25 to 35% too narrow, by our tests."], "values": {"electron_mass_mₑ": 1.5, "electron_masses_by_direction_mₑ": {"along b": 1.1, "at 18° from c": 1.6, "at 18° from the normal to the bc plane": 2.2}, "electron_density_of_states_mass_mₑ": 1.6, "effective_density_of_conduction_states_at_300_K_per_cm3": 5.2e+19, "conduction_bottom_at": "zone-boundary point k = (0, 0, 0.5)", "distance_to_the_next_conduction_band_eV": 0.24, "hole_mass_mₑ": 3.5, "hole_masses_by_direction_mₑ": {"at 11° from c": 1.7, "along b": 7.2, "at 11° from the normal to the bc plane": 7.6}, "hole_density_of_states_mass_mₑ": 6.2, "effective_density_of_valence_states_at_300_K_per_cm3": 3.9e+20, "valence_top_at": "near k = (0.17, 0, −0.34)", "distance_to_the_next_valence_band_eV": 0.0}, "structure": {"cell": {"a": 6.504, "b": 10.339, "c": 7.876, "beta": 92.88}, "sites": [["Li", "2a", 0, 0, 0], ["Li", "2d", 0.5, 0, 0.5], ["Ga", "2e", 0.0242, 0.25, 0.539], ["Ga", "2e", 0.1361, 0.25, 0.254], ["Br", "2e", 0.6597, 0.25, 0.5697], ["Br", "2e", 0.8625, 0.25, 0.0388], ["Br", "4f", 0.1695, 0.0669, 0.6917], ["Br", "4f", 0.3425, 0.069, 0.1802]], "relaxed_in": "r²SCAN+rVV10", "starting_structure": "a calculated one from the Materials Project"}, "ground_state": {"method": "r²SCAN+rVV10", "program": "dft", "energy_above_hull_meV_per_atom": 0, "magnetic_order": "none"}, "run_times": {"this_property": ["r²SCAN+rVV10 single point with band energies, 5 runs (20 atoms, 24 k-points): from 13 s (bands at 39 k-points) to 31 s (bands at 320 k-points) on 16 vCPUs (AMD EPYC), summing to 2.2 min.", "r²SCAN+rVV10 single point with band energies (20 atoms, 24 k-points, bands at 1 k-point): 16 s on 4 vCPUs (AMD EPYC).", "BoltzTraP2, band interpolation and Boltzmann transport (20 atoms, 4 bands, 511 irreducible k-points): 4 s on 4 vCPUs (AMD EPYC).", "Together these used 36 vCPU-minutes."]}}